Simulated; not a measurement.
{"formula": "MgPd4Zn", "space_group": "C2/m", "property": "relaxed structure and formation energy", "method": {"name": "r²SCAN", "program": "dft", "known_error": "On alloys and other crystals with few anions or none in our tests, it missed measured formation enthalpies by 0.05 eV per atom and volumes by 1.5% on average. Its competing phases and elements may have used any of our builds. Put on one zero, their energies agreed within 0.13 meV per atom in nine of ten, but about one magnetic run in fifty ended in another state."}, "notes": ["A learned potential took the relaxation's first steps, and DFT finished it. No distortion of lower symmetry was looked for, except any that an order of spins or orbitals brings, so the crystal may be unstable against one.", "The hull is built from a list of measured and predicted phases of these elements, in the same method. Most of those were relaxed by a learned potential and then loosely by DFT, which in a few left the potential's cell as it was.", "In our tests the cohesive energies of 22 transition metals missed by 0.4 eV per atom on average, and a compound carries its elements' errors in proportion.", "The states at the Fermi level are averaged over about 0.1 eV.", "A label such as Pd1 counts that element's sites, in the structure's order.", "The formation energy is relative to hcp Mg, fcc Pd (ferromagnetic in r²SCAN, unlike the real metal; the moments lower that metal by about 10 meV per Pd atom) and hcp Zn.", "Our list of phases has no other structure of this formula, so none was compared."], "structure": {"cell": {"a": 10.668, "b": 2.943, "c": 5.852, "beta": 105.92}, "sites": [["Mg", "2a", 0, 0, 0], ["Pd", "4i", 0.3398, 0, 0.1764], ["Pd", "4i", 0.3452, 0, 0.6656], ["Zn", "2c", 0, 0, 0.5]], "relaxed_in": "r²SCAN", "before_relaxation": {"source": "a calculated one from the Alexandria database", "space_group": "C2/m", "cell": {"a": 10.735, "b": 2.976, "c": 5.929, "beta": 105.86}, "sites": [["Mg", "2a", 0, 0, 0], ["Pd", "4i", 0.3397, 0, 0.1759], ["Pd", "4i", 0.3449, 0, 0.6665], ["Zn", "2c", 0, 0, 0.5]]}}, "values": {"formation_energy_eV_per_atom": -0.5, "energy_above_hull_meV_per_atom": 37, "cohesive_energy_eV_per_atom": 3.76, "band_gap_eV": 0.0, "states_at_fermi_level_per_eV_per_atom": 0.3, "unenhanced_sommerfeld_coefficient_mJ_per_K2_per_mol_of_atoms": 0.71, "density_g_per_cm3": 9.69, "volume_Å3_per_atom": 14.72, "magnetic_order": "none", "dimensions_of_bonding": 3, "is_polar": false, "nearest_neighbours_Å": {"Pd–Zn": 2.59, "Mg–Pd": 2.64}, "neighbours": {"Mg": "8 Pd (4 at 2.64 and 4 at 2.67 Å), 2 Zn at 2.93 Å and 2 Mg at 2.94 Å [distorted cuboctahedron]", "Pd1": "2 Zn at 2.63 Å, 2 Mg at 2.67 Å and 8 Pd at 2.81 to 3.01 Å", "Pd2": "2 Zn at 2.59 Å, 2 Mg at 2.64 Å and 8 Pd at 2.81 to 3.01 Å", "Zn": "8 Pd (4 at 2.59 and 4 at 2.63 Å), 2 Mg at 2.93 Å and 2 Zn at 2.94 Å [distorted cuboctahedron]"}, "lowest_mixture_of_other_formulas": [{"formula": "Mg2Pd5Zn", "space_group": "Pbam", "share_of_atoms": 0.444, "formation_energy_eV_per_atom": -0.614, "structure_is_from": "Alexandria"}, {"formula": "Pd2Zn", "space_group": "Pnma", "share_of_atoms": 0.333, "formation_energy_eV_per_atom": -0.48, "structure_is_from": "the Materials Project"}, {"formula": "MgPd3", "space_group": "I4/mmm", "share_of_atoms": 0.222, "formation_energy_eV_per_atom": -0.471, "structure_is_from": "the Materials Project"}], "energy_above_that_mixture_meV_per_atom": 37}, "notes_on_the_results": {"notes": ["No lower state came from starting with parallel spins."]}, "run_times": {"relaxation_and_ground_state": ["The learned potential PET-MAD, first guess at the structure, which DFT may not use (6 atoms): 11 s on 4 vCPUs (AMD EPYC).", "r²SCAN single point, 5 runs (6 atoms): from 11 s (108 k-points, spin-polarised) to 22 s (972 k-points) on 4 vCPUs (AMD EPYC), summing to 77 s.", "r²SCAN relaxation, 2 runs (6 atoms, 6 steps): 10 s (525 k-points) and 17 s (972 k-points) on 16 vCPUs (AMD EPYC).", "r²SCAN single point with band energies (6 atoms, 525 k-points, bands at 614 k-points): 12 s on 16 vCPUs (AMD EPYC).", "Together these used 16 vCPU-minutes."]}}